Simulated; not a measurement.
{"formula": "ZnMn10N8", "space_group": "C2/m", "property": "magnetic ground state among collinear orders", "method": {"name": "r²SCAN", "program": "dft", "known_error": "On metals of V to Ni other than oxides and halides in our tests, it told rightly whether a magnet has a net moment or is an antiferromagnet in 82 of 96, made strong magnets' net moments 14% too large on average, and gave moments to 13 of 22 that have no magnetic order. Its competing phases and elements may have used any of our builds. Put on one zero, their energies agreed within 0.13 meV per atom in nine of ten, but about one magnetic run in fifty ended in another state."}, "notes": ["The moments are spins alone, and a site's is that within a sphere whose radius is about 0.4 of its atom's shortest bond.", "A label such as Mn1 counts that element's sites, in the structure's order.", "Plain r²SCAN's moments in the antiferromagnetic metals that we tested were about right where the measured ones are large, but 1 to 2 μB too high where those are about 2 μB or less. Plain r²SCAN also gives moments, small or large, to many metals that have no magnetic order.", "r²SCAN's large moments on Mn made several metals' volumes over 5% too large in our tests."], "caution": "Some of these results are doubtful; see the notes after them.", "values": {"magnetic_order": "antiferromagnetic", "kind_of_order_is_decided_in_this_method": true, "net_moment_μB_per_formula_unit": 0.0, "site_moments_μB": {"Mn1": [3.18, -3.18], "Mn2": [3.23, -3.23], "Mn3": [3.21, -3.21], "Mn4": [3.14, -3.14], "Mn5": [3.32, -3.32], "N1": [0.04, -0.04], "N2": [0.04, -0.04], "N4": [0.05, -0.05]}, "list_of_orders": [{"order": "the ground state's order (spins opposed in all of the Mn3–Mn4 pairs at 2.82 Å, all of the Mn2–Mn2 pairs at 2.85 Å, all of the Mn3–Mn4 pairs at 2.88 Å, none of the Mn2–Mn5 pairs at 4.05 Å, none of the Mn3–Mn5 pairs at 4.06 Å and none of the Mn1–Mn1 pairs at 4.08 Å)", "energy_meV_per_magnetic_atom": -159}, {"order": "spins opposed in all of the Mn3–Mn4 pairs at 2.82 Å, all of the Mn2–Mn2 pairs at 2.85 Å, none of the Mn3–Mn4 pairs at 2.88 Å, none of the Mn2–Mn5 pairs at 4.05 Å, none of the Mn3–Mn5 pairs at 4.06 Å and none of the Mn1–Mn1 pairs at 4.08 Å", "energy_meV_per_magnetic_atom": -132}, {"order": "spins opposed in all of the Mn3–Mn4 pairs at 2.82 Å, none of the Mn2–Mn2 pairs at 2.85 Å, all of the Mn3–Mn4 pairs at 2.88 Å, all of the Mn2–Mn5 pairs at 4.05 Å, none of the Mn3–Mn5 pairs at 4.06 Å and none of the Mn1–Mn1 pairs at 4.08 Å", "energy_meV_per_magnetic_atom": -128}, {"order": "parallel spins", "energy_meV_per_magnetic_atom": 0}, {"order": "spins opposed in half of the Mn3–Mn4 pairs at 2.82 Å, half of the Mn2–Mn2 pairs at 2.85 Å, all of the Mn3–Mn4 pairs at 2.88 Å, all of the Mn2–Mn5 pairs at 4.05 Å, all of the Mn3–Mn5 pairs at 4.06 Å and all of the Mn1–Mn1 pairs at 4.08 Å", "energy_meV_per_magnetic_atom": 12.3}]}, "structure": {"cell": {"a": 14.785, "b": 4.161, "c": 6.634, "beta": 106.56}, "sites": [["Zn", "2a", 0, 0, 0], ["Mn", "4i", 0.0936, 0, 0.458], ["Mn", "4i", 0.1821, 0, 0.9162], ["Mn", "4i", 0.2747, 0, 0.3565], ["Mn", "4i", 0.36, 0, 0.8105], ["Mn", "4i", 0.4556, 0, 0.2767], ["N", "4i", 0.0484, 0, 0.7207], ["N", "4i", 0.1392, 0, 0.1986], ["N", "4i", 0.3203, 0, 0.0803], ["N", "4i", 0.4041, 0, 0.5483]], "relaxed_in": "r²SCAN", "starting_structure": "a calculated one from the Alexandria database"}, "ground_state": {"method": "r²SCAN", "program": "dft", "energy_above_hull_meV_per_atom": 75}, "notes_on_the_results": {"notes": ["By their coarse meshes of k-points, the list's energies can be several meV off.", "Spins are opposed in all of the Mn2–Mn3 pairs at 2.85 Å and in all of the Mn3–Mn5 pairs at 2.87 Å. The pairs that N bridges at over 140° are Mn–N–Mn at 4.04 to 4.17 Å (174 to 178°), all parallel.", "This is the lowest state found from 66 collinear starts. The list's distances and energies, per Mn, are from rougher runs with fewer k-points, on the structure relaxed from parallel spins. With the two compared states relaxed and with the full k-points, this state lies 173 meV per Mn below parallel spins. The list leaves out further states, from −125 up."]}}